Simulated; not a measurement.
{"formula": "Sc2CoGeSi", "space_group": "C2/m", "property": "relaxed structure and formation energy", "method": {"name": "r²SCAN", "program": "dft", "known_error": "On magnetic metals in our tests, it missed measured formation enthalpies by 0.08 eV per atom and volumes by 2% on average. Its competing phases and elements may have used any of our builds. Put on one zero, their energies agreed within 0.13 meV per atom in nine of ten, but about one magnetic run in fifty ended in another state."}, "notes": ["A learned potential took the relaxation's first steps, and DFT finished it. No distortion of lower symmetry was looked for, except any that an order of spins or orbitals brings, so the crystal may be unstable against one.", "The hull is built from a list of measured and predicted phases of these elements, in the same method. Most of those were relaxed by a learned potential and then loosely by DFT, which in a few left the potential's cell as it was.", "In our tests the cohesive energies of 22 transition metals missed by 0.4 eV per atom on average, and a compound carries its elements' errors in proportion.", "The states at the Fermi level are averaged over about 0.1 eV.", "A label such as Sc1 counts that element's sites, in the structure's order.", "Our list of phases has no other structure of this formula, so none was compared.", "r²SCAN puts the magnetic metals Cr, Fe and Co too low in energy beside many of their compounds, so one that has been made can seem unstable, most of all where that element is among its competing phases. In our tests, the formation energies of CoSb, Co₂P, Zr₂Co, HfCo₂, FeGe, FeSi and Cr₃Si lay about 0.1 to 0.2 eV per atom above measured ones, but those of Pt's alloys with Cr or Fe (CrPt₃, FePt, FePt₃ and Fe₃Pt) lay about as far below.", "r²SCAN can give a metal moments that are too large, or that the real one lacks, and can choose the wrong order."], "caution": "Some of these results are doubtful; see the notes after them.", "values": {"formation_energy_eV_per_atom": -0.829, "energy_above_hull_meV_per_atom": 3, "cohesive_energy_eV_per_atom": 5.09, "band_gap_eV": 0.0, "states_at_fermi_level_per_eV_per_atom": 0.54, "unenhanced_sommerfeld_coefficient_mJ_per_K2_per_mol_of_atoms": 1.26, "density_g_per_cm3": 5.05, "volume_Å3_per_atom": 16.41, "magnetic_order": "antiferromagnetic", "kind_of_order_is_decided_in_this_method": false, "net_moment_μB_per_formula_unit": 0.0, "dimensions_of_bonding": 3, "is_polar": false, "nearest_neighbours_Å": {"Co–Si": 2.26, "Co–Ge": 2.47, "Sc–Si": 2.71, "Sc–Ge": 2.73}, "neighbours": {"Sc1": "2 Ge at 2.73 Å, 4 Co (1 at 2.75, 2 at 2.87 and 1 at 2.92 Å), 5 Si (2 at 2.82, 2 at 2.88 and 1 at 3.13 Å) and 4 Sc (1 at 3.21, 1 at 3.38 and 2 at 3.46 Å)", "Sc2": "1 Si at 2.71 Å, 5 Ge (2 at 2.85, 1 at 2.86 and 2 at 2.87 Å), 2 Co at 3.10 Å and 6 Sc at 3.18 to 3.56 Å", "Co": "3 Si (2 at 2.26 and 1 at 2.33 Å), 1 Ge at 2.47 Å, 6 Sc at 2.75 to 3.10 Å and 2 Co at 2.94 Å", "Ge": "1 Co at 2.47 Å, 1 Ge at 2.62 Å and 7 Sc at 2.73 to 2.87 Å", "Si": "3 Co (2 at 2.26 and 1 at 2.33 Å), 1 Si at 2.53 Å and 5 Sc (1 at 2.71, 2 at 2.82 and 2 at 2.88 Å)"}, "shortest_distances_of_other_pairs_Å": {"Ge–Si": 3.68}, "lowest_mixture_of_other_formulas": [{"formula": "Sc5Ge4", "space_group": "Pnma", "share_of_atoms": 0.45, "formation_energy_eV_per_atom": -0.927, "structure_is_from": "the Materials Project"}, {"formula": "ScCoSi", "space_group": "Pnma", "share_of_atoms": 0.3, "formation_energy_eV_per_atom": -0.785, "structure_is_from": "the Materials Project"}, {"formula": "ScCo2Si2", "space_group": "I4/mmm", "share_of_atoms": 0.25, "formation_energy_eV_per_atom": -0.72, "structure_is_from": "the Materials Project"}], "energy_above_that_mixture_meV_per_atom": 3}, "structure": {"cell": {"a": 9.858, "b": 3.974, "c": 9.547, "beta": 118.65}, "sites": [["Sc", "4i", 0.0026, 0, 0.3333], ["Sc", "4i", 0.1829, 0, 0.1089], ["Co", "4i", 0.2703, 0, 0.622], ["Ge", "4i", 0.4813, 0, 0.1271], ["Si", "4i", 0.3541, 0, 0.4315]], "relaxed_in": "r²SCAN", "before_relaxation": {"source": "a calculated one, made by putting other elements into a structure from the Materials Project or the Crystallography Open Database and relaxing it with the learned potential PET-OMat", "space_group": "C2/m", "cell": {"a": 9.956, "b": 3.983, "c": 9.533, "beta": 118.77}, "sites": [["Sc", "4i", 0.0007, 0, 0.3311], ["Sc", "4i", 0.183, 0, 0.1099], ["Co", "4i", 0.2687, 0, 0.6195], ["Ge", "4i", 0.4798, 0, 0.1263], ["Si", "4i", 0.3558, 0, 0.4328]]}}, "notes_on_the_results": {"notes": ["The formation energy is relative to hcp Sc (ferromagnetic in r²SCAN, unlike the real metal; the moments lower that metal by about 40 meV per Sc atom), ferromagnetic fcc Co (lower in r²SCAN than its usual form), diamond Ge and diamond Si.", "The relaxed crystal is itself among the listed phases, one from OQMD.", "The magnetic order is undecided, since the lowest states are too close to rank with confidence."]}, "run_times": {"relaxation_and_ground_state": ["The learned potential PET-OMat, first guess at the structure, which DFT may not use (10 atoms): 7 s on 4 vCPUs (Intel Xeon).", "r²SCAN single point, 11 runs (spin-polarised): from 7 s (10 atoms, 64 k-points) to 1.8 min (40 atoms, 72 k-points, light settings) on 16 vCPUs (AMD EPYC), summing to 5.7 min.", "r²SCAN single point, 2 runs (10 atoms, 288 k-points, light settings): 17 s and 43 s (spin-polarised) on 4 vCPUs.", "r²SCAN relaxation (10 atoms, 288 k-points, spin-polarised, 6 steps): 20 s on 16 vCPUs (AMD EPYC).", "r²SCAN relaxation (10 atoms, 288 k-points, 6 steps): 88 s on 4 vCPUs (AMD EPYC 7R43).", "r²SCAN single point, 3 runs (spin-polarised, light settings): from 2.6 min (10 atoms, 288 k-points) to 4.3 min (20 atoms, 160 k-points) on 16 vCPUs (AMD EPYC), summing to 9.9 min.", "r²SCAN single point, 8 runs: from 13 s (10 atoms, 784 k-points) to 63 s (20 atoms, 392 k-points, spin-polarised) on 16 vCPUs (AMD EPYC), summing to 5.4 min.", "r²SCAN relaxation (20 atoms, 150 k-points, spin-polarised, 7 steps): 71 s on 16 vCPUs (AMD EPYC).", "r²SCAN single point with band energies (20 atoms, 392 k-points, bands at 180 k-points, spin-polarised): 1.7 min on 16 vCPUs (AMD EPYC).", "Together these used 6.6 vCPU-hours."]}}